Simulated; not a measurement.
{"formula": "Dy3FeGaS7", "space_group": "P6_3", "property": "electric field gradients and quadrupole couplings", "method": {"name": "r²SCAN", "program": "our DFT code", "known_error": "In our tests on 74 crystals, none a known magnet or with a U, 83 quadrupole couplings lay typically 10% from the measured ones, but small ones can be far off, and in four salts with nearly degenerate d orbitals Fe's Mössbauer splittings were mostly 1.6 to 3 times too large."}, "notes": ["The gradients are for atoms at rest. Vzz is the tensor's principal value of largest size. A coupling is the size of eQVzz/h, for the isotope's tabulated quadrupole moment Q (Stone, IAEA, INDC(NDS)-0833, 2021). A site's number counts its element's sites in the structure's order.", "Any hyperfine field from the 4f moments of Dy is left out.", "The remaining notes are on the crystal's structure and ground state.", "Dy is calculated as trivalent, with its 4f electrons held in the core, so their moment and levels are left out. Its PAW file is pslibrary's, regenerated with an added f projector that was set by agreement with VASP.", "r²SCAN can choose the wrong magnetic order, or give one to a crystal that really has none."], "caution": "The crystal's structure or ground state is in some doubt; see the notes after the results.", "structure": {"cell": {"a": 9.6, "c": 6.138}, "sites": [["Dy", "6c", 0.1547, 0.3774, 0], ["Fe", "2a", 0, 0, 0.1722], ["Ga", "2b", "1/3", "2/3", 0.5747], ["S", "2b", "1/3", "2/3", 0.2091], ["S", "6c", 0.0887, 0.5684, 0.7328], ["S", "6c", 0.1031, 0.2383, 0.4124]], "relaxed_in": "r²SCAN", "starting_structure": "a measured one from the Crystallography Open Database"}, "values": {"sites": {"Dy": {"Vzz_1e21_V_per_m2": null}, "Fe": {"Vzz_1e21_V_per_m2": 15.4, "asymmetry": 0.11}, "Ga": {"Vzz_1e21_V_per_m2": -0.39, "asymmetry": 0.5, "Vzz_axis": "towards a neighbouring S", "isotope": "69Ga", "quadrupole_coupling_size_MHz": 1.62, "highest_NQR_line_MHz": 0.841}, "S1": {"Vzz_1e21_V_per_m2": 8.06, "asymmetry": 0.01, "isotope": "33S", "quadrupole_coupling_size_MHz": 13.5, "highest_NQR_line_MHz": 6.76}, "S2": {"Vzz_1e21_V_per_m2": 6.16, "asymmetry": 0.14, "isotope": "33S", "quadrupole_coupling_size_MHz": 10.3, "highest_NQR_line_MHz": 5.18}, "S3": {"Vzz_1e21_V_per_m2": -3.47, "asymmetry": 0.59, "isotope": "33S", "quadrupole_coupling_size_MHz": 5.82, "highest_NQR_line_MHz": 3.07}}}, "ground_state": {"method": "r²SCAN", "program": "our DFT code", "energy_above_hull_meV_per_atom": 15, "magnetic_order_without_4f_moments": "antiferromagnetic", "kind_of_order_is_decided_in_this_method": false}, "notes_on_the_results": {"notes": ["In 10²¹ V/m², Vzz comes out as −12.2 (asymmetry 0.12) at Dy. That isn't given as a value, since the 4f electrons are frozen as a round shell, which leaves out their own gradient.", "By Löwdin's projections, Ga's p orbital along the axis of Vzz holds 0.60 electrons, and the two across it 0.58 each on average. These counts move charge from anions to cations, so they compare only between sites with like neighbours, and to about 0.03 electron. In our tests an imbalance of under 0.2 electron followed the gradient poorly.", "The gradients are those of the magnetic state, whose order, uneven filling of the orbitals or slight distortion can give a site a gradient or an asymmetry that the structure's symmetry forbids. Where it makes a site's atoms differ, the largest is given. Vzz runs from −12.2 to −11.0 at Dy, from +5.96 to +6.16 at S2 and from −3.47 to −2.07 at S3. An NQR line leaves out the hyperfine field of that order, which would split it.", "The remaining notes are on the crystal's structure and ground state.", "The magnetic order is undecided, since the states that were compared may fill their orbitals differently.", "A distortion to a lower symmetry strains the crystal by up to 0.5% and shifts atoms by up to 0.04 Å, which is averaged out in the structure that is given.", "Without a U, the gap in r²SCAN of a compound with moments on an open d shell can be several times too narrow."]}, "run_times": {"this_property": ["Our DFT code, r²SCAN single point with electric field gradients (24 atoms, 80 k-points, spin-polarised): 1.9 min on 16 vCPUs (AMD EPYC).", "Our DFT code, r²SCAN single point (24 atoms, 80 k-points, spin-polarised): 2.1 min on 16 vCPUs (AMD EPYC).", "Together these used 64 vCPU-minutes."]}}